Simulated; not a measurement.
{"formula": "Sn4Bi", "space_group": "P2_1/c", "property": "optical response and colour of a metal", "method": {"name": "r²SCAN+rVV10", "program": "dft", "known_error": "In our tests on 21 metals, its reflectance near 633 nm missed the measured one by 4 percentage points in the median, but by 19 to 28 in copper, TiN and AuAl₂, and in an earlier test by 38 in VN."}, "notes": ["The spectrum is that of independent particles, without local fields or spin–orbit coupling. The free electrons' damping isn't calculated, but taken as 0.1 eV. The transitions between bands are smeared by 0.1 eV, and their lifetimes, which would smooth peaks and dips, are left out.", "A reflectance is a flat surface's at normal incidence, and the colour is that of its mirror reflection in daylight. They and ε are means over polarisations. The film is free-standing and has that mean ε, and the sunlight is AM1.5G. The sphere is far smaller than the wavelength, and a value for a range is a mean over photon energy.", "The lowest plasmon is taken as the first energy at which ε₁ rises through zero with an ε₂ under 2, or under 5 if that zero is sharp. The strongest peak of energy loss can lie far higher. Over 8 eV ε₁ often grazes zero, so the plasmon can be many eV wide, and another zero could have counted. Its energy hasn't been tested against measurement."], "structure": {"cell": {"a": 6.696, "b": 6.991, "c": 6.953, "beta": 118.34}, "sites": [["Sn", "4e", 0.2188, 0.0891, 0.682], ["Sn", "4e", 0.3832, 0.7049, 0.9352], ["Bi", "2a", 0, 0, 0]], "relaxed_in": "r²SCAN+rVV10", "starting_structure": "a calculated one from the Alexandria database"}, "values": {"unscreened_plasma_energy_of_free_electrons_eV": 6.61, "least_unscreened_plasma_energy_over_polarisations_eV": 6.41, "polarisation_of_plasmon_and_onset": "none, as they are those of the mean ε", "lowest_plasmon_eV": 13.73, "interband_onset_eV": null, "reflectance_percent": {"450 nm": 81, "550 nm": 83, "633 nm": 85, "650 nm": 85}, "permittivity_at_633_nm": {"ε1": -35, "ε2": 20}, "interband_ε2": {"0.5 eV": 244, "0.75 eV": 144, "1 eV": 83, "1.25 eV": 50, "1.5 eV": 33, "2 eV": 19, "3 eV": 9.3, "5 eV": 2.7}, "plasmonic_quality_−ε1/ε2_at_633_nm": 1.7, "colour_CIELAB": {"L*": 93, "a*": 1, "b*": 2, "C*": 2}, "sunlight_absorbed_by_an_opaque_piece_percent": 14, "daylight_through_a_10_nm_film_percent": 15, "width_of_hyperbolic_range_eV": 0.0, "absorption_of_a_small_sphere_in_water_um2_per_um3": {"400 to 700 nm": 6.5, "700 to 1350 nm": 1.2}, "mean_interband_ε2_from_800_to_2500_nm": 100}, "ground_state": {"method": "r²SCAN+rVV10", "program": "dft", "energy_above_hull_meV_per_atom": 129, "magnetic_order": "none"}, "notes_on_the_results": {"notes": ["The free electrons' plasma energy is 6.61 eV (6.8 at 30° from c, 6.6 along b and 6.4 at 58° from a). With the transitions between bands, the lowest plasmon lies at 13.73 eV, where the mean ε₁ rises through zero and ε₂, with the free electrons' part, is 0.25.", "The mean ε₂ of the transitions between bands is already over 1 at 0.3 eV, the lowest energy that is looked at, so no onset is given. A clear window, in which it stays under 1 just above the plasmon, is looked for only where the plasmon lies under 5 eV.", "At 633 nm, depending on the polarisation, the reflectance runs from 84 to 86%, a contrast of 3 points by the unrounded values.", "The absorption of a small sphere of it in water has no strong, clear peak between 0.5 and 5 eV, but rises to 108 μm² per μm³ by 5 eV. The sphere's plasmon needs ε₁ near −3.5 and a small ε₂."]}, "run_times": {"this_property": ["r²SCAN+rVV10 single point with independent-particle optics (10 atoms, 220 k-points, 152 bands, k·p interpolation between the k-points): 1.9 min on 16 vCPUs (Intel Xeon)."]}}